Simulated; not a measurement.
{"formula": "InSiTe3", "space_group": "C2/m", "property": "band gap", "method": {"name": "HSE06, without phonons or spin–orbit coupling, but for the values that name the coupling", "program": "dft", "known_error": "In our tests on 150 semiconductors to which it gave 1 to 4 eV, HSE06 missed the measured gap by 0.3 eV on average, and was up to about 1 eV too narrow in ionic ones."}, "notes": ["HSE06's band edges were sought on its k-mesh, at points where the ground state's bands lie at or near their edges, and where its own levels pointed to a narrower gap. So a place that symmetry doesn't fix is usually taken from those bands, and is only rough.", "The change that spin–orbit coupling makes to the gap is from HSE06 made self-consistent with it.", "In our tests on 16 gaps under 4 eV, HSE06 with the coupling was 0.2 eV narrower than measured on average, and it can be 1 eV narrower in an ionic crystal.", "Coordinates of k are in the reciprocal axes of the conventional cell."], "structure": {"cell": {"a": 7.067, "b": 12.245, "c": 7.675, "beta": 107.58}, "sites": [["In", "4g", 0, 0.1669, 0], ["Si", "4i", 0.4477, 0, 0.8418], ["Te", "4i", 0.2461, 0, 0.2591], ["Te", "8j", 0.2449, 0.1696, 0.7413]], "relaxed_in": "r²SCAN+rVV10", "starting_structure": "a calculated one from the Alexandria database"}, "values": {"band_gap_eV": 1.1, "gap_type": "indirect", "valence_top_at": "near k = (0.33, 1, −0.4)", "conduction_bottom_at": "near k = (0.61, 0, −0.4)", "least_direct_gap_eV": 1.18, "least_direct_gap_at": "near k = (0.63, 0, −0.44)", "band_gap_with_spin_orbit_eV": 0.92, "least_direct_gap_with_spin_orbit_eV": 1.17}, "ground_state": {"method": "r²SCAN+rVV10", "program": "dft", "energy_above_hull_meV_per_atom": 0, "band_gap_eV": 0.77, "band_gap_with_spin_orbit_eV": 0.63, "magnetic_order": "none"}, "notes_on_the_results": {"notes": ["At their nearest, the two edges' k-points lie 0.17 Å⁻¹ apart."]}, "run_times": {"this_property": ["HSE06 single point with band energies, 2 runs (10 atoms): 12 s (18 k-points, bands at 4 k-points) and 38 s (48 k-points, bands at 5 k-points) on 16 vCPUs (AMD EPYC).", "HSE06+SOC single point with band energies (10 atoms, 18 k-points, bands at 4 k-points): 2.2 min on 16 vCPUs (AMD EPYC).", "Together these used 48 vCPU-minutes."]}}